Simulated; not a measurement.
{"step": "Ge–H + H in a bond of the channel → bare Ge + H₂, in a cell of charge +1", "site": "a dangling bond on Ge, backed by two Ge and one Si", "place": "0.5 Å into the Si₀.₂₅Ge₀.₇₅ from interface 2, relaxed Si₀.₂₅Ge₀.₇₅(001) under SiO₂", "stack": "SiO₂ on relaxed Si₀.₂₅Ge₀.₇₅(001)", "series": ["H that takes the H off one passivated site (at H112, a dangling bond on Ge, backed by two Ge and one Si) in a stack of SiO₂ on relaxed Si₀.₂₅Ge₀.₇₅(001), by that H", "the step X–H + H in a bond of the channel → bare X + H₂, in a cell of charge +1 (X is the site's own atom), at the dangling bonds in a stack of SiO₂ on relaxed Si₀.₂₅Ge₀.₇₅(001)", "X–H + H in a bond of the channel → bare X + H₂, in a cell of charge +1 (X is the site's own atom), at the dangling bond that H112 leaves in a stack of SiO₂ on relaxed Si₀.₇₅Ge₀.₂₅(001), and in stacks of the same bonding, by the channel's share of Ge"], "model": "The clean cell has 212 atoms and is 11.2 × 11.2 Å in the plane. It repeats 18 Å of Si₀.₂₅Ge₀.₇₅ and 12 Å of amorphous SiO₂, with no vacuum. In the plane the Si₀.₂₅Ge₀.₇₅ has r²SCAN's lattice constant (a = 5.611 Å). The alloy is ordered, but its atoms that bond to the film's anions are all Si, and those that bear H are Ge. Its band edges are those of a 16-atom cell of another order, which in r²SCAN lay within 0.06 eV (about 10% of the gap) of the mean of six random 64-atom ones. The film is one small, fully bonded network of about 2.2 g/cm³, which stands in for the glass. The channel's atoms with one, two and three bonds to O number 5, 2 and 1 at interface 1, and 4, 3 and 2 at interface 2. The cell has the bonds of a model of SiO₂ on relaxed Si₀.₅Ge₀.₅(001). That is one of 48 networks that were annealed by switching bonds under a model of springs, with four H atoms on chosen sorts of site. The learned potential PET-MAD relaxed the lowest, and r²SCAN chose among eight for a low energy, a clean gap, a small field in the channel and a usual density. The cell was aged until 47 anneals and pushes with PET-MAD proposed nothing that r²SCAN put 0.01 eV lower. r²SCAN then relaxed its atoms and its period. A real interface has many local structures, and this is only one. The alloy's order has two planes of pure Ge and two of half Ge in turn, which a trend with depth will follow.", "method": "Plane-wave PAW DFT in our DFT code, with waves that fade out about a cutoff of 510 eV and end at 561, the one k-point (¼, ¼, ¼) and 0.01 eV of Gaussian smearing. A model of springs sketched routes for this step, with its possible partners and the sides from which they meet. A learned potential followed those, and proposed 2 routes. The meta-GGA r²SCAN took a single point at each one's top, and relaxed the ends of each, with all atoms free in a fixed lattice. It ran a climbing-image nudged elastic band of five inner images on 2 of them, and the one with about the lowest top is given, with a preference for the named bonds and for low ends. The screened hybrid HSE06 then relaxed that route's ends and band again. The values in the double range-separated hybrid HISS are single points on HSE06's structures. A charge's periodic images are removed by this study's own solution of Komsa and Pasquarello's model for layered dielectrics. A band edge is the bulk's in the same functional, lined up by the potential in its layer. Every functional's start, top and end were solved with a search for lower electronic states. This is one step at one site of one model, and another mechanism can be lower. The energies have no vibrations, tunnelling or temperature.", "known_errors": "Against 10 measured activation energies of H₂'s reaction with dangling bonds and of the H's loss, with zero-point terms, HSE06 was 0.35 eV off on average (16% of their size). That missed our marks, but beat predicting no change between like cases. The others' mean misses were: HISS 0.36 eV (17%), r²SCAN 0.39 eV (18%). At the Si and Ge of a channel, its barriers counted from H₂ in the gas were on average 0.33 eV too low (21%), and its energies to free an H atom 0.48 eV too high (18%). Some of the measured barriers count from H₂ dissolved in the oxide, which could move that first error by 0.1 eV (6%) either way. Those are all in Si, SiGe, SiC or SiO₂, and no other material's, passivant's or step's energy was checked. This stack's HSE06 barrier for electrons from Si₀.₂₅Ge₀.₇₅ into amorphous SiO₂, as a mean over its interfaces, is 0.81 eV (26%) under one laboratory's measurement. In 162 cases drawn at random, a wider search from another seed found a top over 0.1 eV lower in r²SCAN for 11, by up to 1.05 eV (65% of its barrier). In 124 cases, VASP's r²SCAN barrier on the same structures differed by 0.01 eV on average (0.9%). A site alone was relaxed once from the clean stack's structure, with no search for lower forms. ", "notes": ["In r²SCAN another route's start, with the reactants placed otherwise, lies 0.10 eV under this one's, so the barrier from there is that much higher."], "conventions": "The reaction energy is the end's less the start's. Each is this route's own local minimum, with the reactants or the products side by side, and their lowest form can lie well under it. Atoms keep their numbers in the clean stack, but for added ones and the site's own H, which follow those, and z runs across the layers. Each near atom is given in one periodic image, so a bond may cross the cell's edge. An IAO charge is an atom's charge in our DFT code's intrinsic atomic orbitals. This thin cell's gap is wider than the bulk's, so it can hold a carrier on atoms that it would leave in a thick layer.", "bonds_in_HSE06": {"broken": ["Ge5–H213", "Ge5–H214", "Ge14–H214"], "formed": ["Ge5–Ge14", "H213–H214"]}, "barrier_eV": {"HSE06": 0.96, "HISS": 1.09, "r²SCAN": 0.96}, "reverse_barrier_eV": {"HSE06": 0.77, "HISS": 0.79, "r²SCAN": 0.82}, "reaction_energy_eV": {"HSE06": 0.18, "HISS": 0.3, "r²SCAN": 0.14}, "eV over the neutral dangling bond alone, H₂ in the gas and a hole at the valence edge of Si₀.₂₅Ge₀.₇₅": {"start": {"HSE06": 0.18, "HISS": -0.04, "r²SCAN": 0.37}, "top": {"HSE06": 1.13, "HISS": 1.04, "r²SCAN": 1.32}, "end": {"HSE06": 0.36, "HISS": 0.26, "r²SCAN": 0.5}}, "agreement_of_the_functionals": {"spread_of_the_barrier": "0.13 eV, or 14% of HSE06's barrier", "all_give_the_reaction_energy_one_sign": true}, "paths": {"HSE06": {"distance_along_it_angstrom": [0.0, 0.65, 1.35, 1.99, 2.65, 3.29, 3.89], "uncorrected_energy_eV": [0.0, 0.19, 0.94, 0.39, 0.23, 0.19, 0.19], "lengths_angstrom": {"Ge5–Ge14": [3.28, 2.97, 2.66, 2.48, 2.46, 2.45, 2.44], "Ge5–H213": [1.52, 1.52, 1.63, 2.0, 2.19, 2.43, 2.77], "Ge5–H214": [1.64, 1.69, 1.67, 1.93, 2.14, 2.41, 2.78], "Si8–H214": [2.9, 2.71, 2.87, 3.13, 3.39, 3.61, 3.71], "Ge14–H214": [1.76, 1.72, 2.1, 2.69, 3.14, 3.52, 3.81], "H213–H214": [2.36, 1.97, 1.16, 0.79, 0.76, 0.76, 0.75]}}, "r²SCAN": {"distance_along_it_angstrom": [0.0, 1.27, 2.2, 3.2, 3.94, 4.34, 5.06], "uncorrected_energy_eV": [0.0, 0.94, 0.33, 0.19, 0.16, 0.17, 0.16], "lengths_angstrom": {"Ge5–Ge14": [3.29, 2.66, 2.46, 2.44, 2.43, 2.43, 2.43], "Ge5–H213": [1.52, 1.63, 2.12, 2.58, 2.95, 3.04, 3.05], "Ge5–H214": [1.64, 1.68, 2.08, 2.6, 3.0, 3.06, 3.11], "Si8–H214": [2.93, 2.87, 3.24, 3.49, 3.67, 3.85, 3.82], "Ge14–H214": [1.77, 2.12, 2.95, 3.5, 3.91, 4.04, 4.09], "H213–H214": [2.38, 1.16, 0.77, 0.75, 0.75, 0.75, 0.75]}}}, "hydrogen's_vibrations_in_r²SCAN": {"moving_atoms_with_all_others_held": ["H213", "H214"], "harmonic_modes_per_cm": {"start": [372, 491, 631, 775, 1666, 2151], "top": ["1150i", 426, 480, 787, 1599, 1788], "end": [51, 116, 162, 176, 275, 4366]}, "zero_point_energy_to_add_eV": {"barrier": {"H": -0.062, "D": -0.044}, "reverse_barrier": {"H": -0.004, "D": -0.003}, "reaction_energy": {"H": -0.058, "D": -0.041}}}, "rates": {"about": "Estimates as (kT/h) exp(−barrier/kT), with any zero-point term above, and with no entropy or tunnelling. They are for atoms that already lie as at that end, so the supply of a reactant isn't in them. A barrier under 0.15 eV has none, nor has a path with no top between its ends, or an end that is held or that lies over a dip. The isotope ratio is from the harmonic partition functions of the modes above. An error of 0.1 eV is a factor of 18 at 125 °C, and of 6 at 400 °C.", "forward at 125 °C": {"log10_per_second": {"HSE06": 1.6, "HISS": -0.1, "r²SCAN": 1.6}, "spread_in_decades": 1.7, "rate_over_that_with_D_for_every_moving_H": 1.9}, "forward at 400 °C": {"log10_per_second": {"HSE06": 6.4, "HISS": 5.5, "r²SCAN": 6.4}, "spread_in_decades": 0.9, "rate_over_that_with_D_for_every_moving_H": 1.6}, "reverse at 125 °C": {"log10_per_second": {"HSE06": 3.2, "HISS": 3.0, "r²SCAN": 2.6}, "spread_in_decades": 0.6, "rate_over_that_with_D_for_every_moving_H": 2.6}, "reverse at 400 °C": {"log10_per_second": {"HSE06": 7.4, "HISS": 7.3, "r²SCAN": 7.0}, "spread_in_decades": 0.4, "rate_over_that_with_D_for_every_moving_H": 2.3}}, "electrons_in_HSE06": {"gap of Si₀.₂₅Ge₀.₇₅, eV": 0.83, "start": {"iao_charges": {"H213": -0.01, "H214": -0.09, "Ge5": 0.15, "Si8": 1.09, "Ge14": 0.1}, "localised orbitals over the valence edge of Si₀.₂₅Ge₀.₇₅": [{"eV": 0.54, "spin": "both", "filling": 0.0, "largest_shares": {"Ge14": 0.2, "Ge5": 0.13, "H214": 0.11, "Si8": 0.04}}]}, "top": {"iao_charges": {"H213": 0.06, "H214": 0.13, "Ge5": 0.01, "Si8": 1.08, "Ge14": -0.07}, "localised orbitals over the valence edge of Si₀.₂₅Ge₀.₇₅": [{"eV": 0.86, "spin": "both", "filling": 0.0, "largest_shares": {"Ge5": 0.09, "Ge13": 0.08, "Si2": 0.07, "H214": 0.05}}]}, "end": {"iao_charges": {"H213": 0.02, "H214": 0.02, "Ge5": 0.17, "Si8": 1.1, "Ge14": -0.1}, "localised orbitals over the valence edge of Si₀.₂₅Ge₀.₇₅": [{"eV": 0.05, "spin": "both", "filling": 0.0, "largest_shares": {"Ge5": 0.44}}]}}, "ends_in_HSE06": {"start": [{"atom": "H213", "bonds_angstrom": {"Ge5": 1.523}}, {"atom": "H214", "bonds_angstrom": {"Ge5": 1.644, "Ge14": 1.76}, "bond_angles_degrees": [148.7]}, {"atom": "Ge5", "bonds_angstrom": {"H213": 1.523, "H214": 1.644, "Si4": 2.421, "Ge13": 2.48}, "bond_angles_degrees": [96.4, 104.3, 105.0, 111.8, 117.5, 118.1]}, {"atom": "Si8", "bonds_angstrom": {"O144": 1.628, "O207": 1.628, "Ge14": 2.365, "Ge11": 2.384}, "bond_angles_degrees": [106.1, 106.2, 108.7, 109.5, 112.7, 113.4]}, {"atom": "Ge14", "bonds_angstrom": {"H214": 1.76, "Si8": 2.365, "Ge23": 2.414, "Ge22": 2.424}, "bond_angles_degrees": [88.3, 104.3, 105.1, 115.4, 118.7, 120.8]}], "end": [{"atom": "H213", "bonds_angstrom": {"H214": 0.75}}, {"atom": "H214", "bonds_angstrom": {"H213": 0.75}}, {"atom": "Ge5", "bonds_angstrom": {"Ge13": 2.44, "Ge14": 2.44, "Si4": 2.502}, "bond_angles_degrees": [109.0, 115.7, 119.4]}, {"atom": "Si8", "bonds_angstrom": {"O207": 1.629, "O144": 1.632, "Ge14": 2.368, "Ge11": 2.404}, "bond_angles_degrees": [106.1, 106.4, 108.0, 109.0, 111.7, 115.1]}, {"atom": "Ge14", "bonds_angstrom": {"Si8": 2.368, "Ge5": 2.44, "Ge22": 2.455, "Ge23": 2.456}, "bond_angles_degrees": [95.9, 100.6, 112.5, 112.9, 115.2, 120.3]}]}, "near_atoms_in_HSE06_angstrom": {"start": {"H214": [-0.3, -0.39, 0.68], "H213": [-0.97, 0.87, -1.21], "Ge5": [-1.64, 0.31, 0.04], "Ge14": [0.55, -1.01, 2.09], "Si8": [2.15, -1.95, 0.63], "O157": [0.54, 2.85, -0.46], "O207": [1.39, -2.47, -0.72], "O144": [3.11, -0.72, 0.16], "Si4": [-3.1, -1.55, -0.47], "Ge13": [-2.39, 1.94, 1.76], "Ge22": [1.76, 0.64, 3.38], "O111": [-2.6, -2.91, 0.24], "Ge23": [-1.05, -2.47, 3.15], "O161": [-1.32, 3.14, -2.38], "O191": [-3.15, -1.73, -2.09], "Si126": [-0.04, 3.81, -1.65], "Si1": [4.16, 0.45, 0.58], "O175": [2.83, 1.93, -2.56], "Si136": [2.16, -3.1, -1.99], "O170": [1.42, -2.55, -3.31], "O110": [-4.53, -1.22, 0.23], "O168": [-3.57, 3.32, -1.04], "O200": [3.72, -2.62, -2.03], "Ge18": [-3.88, 0.56, 3.11], "Si138": [-2.88, 3.53, -2.5], "Ge11": [3.35, -3.67, 1.76], "O147": [1.63, -0.44, -4.98], "Si32": [0.45, -3.65, 4.63], "Ge19": [4.77, -2.24, 3.12]}, "top, those over 0.1 Å from the start": {"H214": [0.0, 0.0, 0.0], "H213": [-0.59, 0.61, -0.79], "Ge5": [-1.62, 0.16, 0.4], "Ge14": [0.35, -0.87, 1.87], "Si8": [2.06, -1.91, 0.6], "Ge13": [-2.42, 2.01, 1.84], "Ge22": [1.69, 0.6, 3.32], "O111": [-2.67, -3.01, 0.21]}, "end, those over 0.1 Å from the start": {"H214": [-0.19, -0.23, -1.85], "H213": [-0.48, 0.45, -1.97], "Ge5": [-1.5, 0.09, 0.58], "Ge14": [0.34, -0.85, 1.87], "Si8": [2.04, -1.9, 0.59], "Ge22": [1.69, 0.58, 3.33], "O161": [-1.36, 3.06, -2.32], "Ge11": [3.26, -3.62, 1.74]}}, "other_routes_in_r²SCAN": ["Its top lies 0.05 eV over the given one's."], "run_times": ["r²SCAN relaxation in our DFT code (212 atoms): 55 s on 16 vCPUs (AMD EPYC).", "r²SCAN single point with a search for lower states in our DFT code, 5 runs (211 to 213 atoms): 140 to 736 s each on 16 vCPUs (AMD EPYC, Intel Xeon, Intel Xeon 6975P-C).", "sketches of the reaction's routes from a model of springs: 5 s on 2 vCPUs (AMD EPYC).", "searches for saddles and their ends with a learned potential, and not DFT (213 atoms): 26 s on one shared H100.", "r²SCAN single point in our DFT code, 2 runs (213 atoms): 62 to 101 s each on 16 vCPUs (AMD EPYC 9755, Intel Xeon 6975P-C).", "r²SCAN relaxation of a reaction's end in our DFT code, 5 runs (211 to 213 atoms): 96 to 252 s each on 16 vCPUs (AMD EPYC, Intel Xeon).", "r²SCAN elastic band in our DFT code, 2 runs (213 atoms): 1,568 to 2,071 s each on 16 vCPUs (AMD EPYC, AMD EPYC 9755).", "HSE06 relaxation in our DFT code (212 atoms): 328 s on 16 vCPUs (AMD EPYC).", "HSE06 single point with a search for lower states in our DFT code, 2 runs (211 to 212 atoms): 35 to 38 s each on one H200.", "HSE06 relaxation of a reaction's end in our DFT code, 2 runs (213 atoms): 368 to 807 s each on 16 vCPUs (AMD EPYC, Intel Xeon).", "HSE06 elastic band in our DFT code (213 atoms): 2,295 s on 32 vCPUs (AMD EPYC).", "HSE06 single point with a search for lower states in our DFT code, 3 runs (213 atoms): 786 to 869 s each on 32 vCPUs (AMD EPYC).", "HSE06 relaxation of a reaction's end in our DFT code (211 atoms): 23 s on one H200.", "HISS single point with a search for lower states in our DFT code, 3 runs (213 atoms): 772 to 960 s each on 32 vCPUs (AMD EPYC).", "HISS single point with a search for lower states in our DFT code (212 atoms): 64 s on one H100.", "HISS single point with a search for lower states in our DFT code (211 atoms): 63 s on one H200.", "r²SCAN displacements of hydrogen in our DFT code, 3 runs (213 atoms): 448 to 783 s each on 16 vCPUs (Intel Xeon, Intel Xeon 6975P-C, Intel Xeon Platinum 8488C)."]}